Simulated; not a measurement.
{"formula": "CuPdOSe", "space_group": "P4/nmm", "property": "surface energy and work function", "of": {"face": "(2 1 1)", "terminations": ["2 Se, with PdO at 0.45 Å beneath it as cut", "PdO, with 2 Cu at 0.47 Å beneath it as cut"]}, "method": {"name": "r²SCAN on a slab", "program": "dft", "known_error": "In our r²SCAN tests, work functions were 0.2 eV too low on average and up to 0.7 (37 faces of 16 crystals), and five elements' mean surface energies within 21% of measurement; compounds' are untested."}, "notes": ["The surface stress is rough: in our test on one face of a metal, it went from 0.8 to 1.9 N/m with the mesh and the thickness.", "The cut breaks 9.0 Cu–Pd (2.64 Å), 9.0 Pd–Se (2.64 Å), 6.0 Pd–Pd (3.06 Å) and 1.5 O–Se (1.70 Å) bonds per nm², for the two new faces together.", "The slab's two sides differ, so its energy and stress are their means, and any pair of numbers is in the order of the terminations.", "The slab is bare and stoichiometric. A learned potential (PET-OMat) chose its cut and starting positions, from which r²SCAN relaxed it, with its middle held. A reconstruction may have been missed, and no other thickness was tried."], "caution": "Some of these results are doubtful; see the notes after them.", "values": {"mean_surface_energy_J_per_m2": null, "work_function_eV": [4.95, 4.91], "mean_tensile_surface_stress_averaged_over_directions_N_per_m": 2.0, "outer_atoms_move_out_from_slab_middle_A": [{"Se": {"least": -0.33, "greatest": 0.35}}, {"Pd": -0.39, "O": -0.5}]}, "structure": {"origin_choice": 2, "cell": {"a": 4.325, "c": 6.58}, "sites": [["Cu", "2c", 0.25, 0.25, 0.2305], ["Pd", "2a", 0.75, 0.25, 0], ["O", "2c", 0.25, 0.25, 0.5105], ["Se", "2c", 0.25, 0.25, 0.7688]], "relaxed_in": "r²SCAN", "starting_structure": "a calculated one from the Open Quantum Materials Database", "slab": {"atoms": 48, "thickness_A": 11.1, "surface_cell": {"a": 7.87, "b": 8.98, "gamma": 110.3}}}, "ground_state": {"method": "r²SCAN", "program": "dft", "energy_above_hull_meV_per_atom": 476, "magnetic_order": "none"}, "notes_on_the_results": {"notes": ["Relaxed in a learned potential, the crystal would itself distort in this face's cell. That may have lowered the surface energy by up to 0.13 J/m², so it isn't given as a value. The slab's free planes may have distorted too, so its other values are less sure.", "Relaxing forms new Cu–O bonds of 1.81 Å.", "It moves Cu atoms by up to 2.4 Å, so the values are of a face that has rearranged, and may no longer end as it was cut.", "The atoms of so soft a crystal can stay where the learned potential left them, with forces under the limit, so the outer atoms' moves are unsure."]}, "run_times": {"this_property": ["The learned potential PET-OMat, first guess at the structure, which DFT may not use (8 atoms): 11 s on 4 vCPUs (AMD EPYC).", "The learned potential PET-OMat, screening and relaxations of candidate slabs, 3 runs (at most 112 atoms): from 2.1 min (1 face) to 7.3 min (12 faces) on 16 vCPUs, summing to 14 min.", "r²SCAN relaxation in a fixed cell, 5 runs (cell with vacuum): from 61 s (64 atoms, 18 k-points, 6 steps) to 3.7 min (48 atoms, 25 k-points, 13 steps) on 16 vCPUs, summing to 9.9 min.", "r²SCAN single point, 6 runs: from 40 s (16 atoms, 990 k-points) to 3.2 min (48 atoms, 49 k-points, cell with vacuum) on 16 vCPUs, summing to 8.1 min.", "r²SCAN single point, 3 runs (8 atoms): from 25 s (1,755 k-points) to 74 s (1,715 k-points) on 4 vCPUs (AMD EPYC), summing to 2.4 min.", "Together these used 8.7 vCPU-hours.", "These runs were for 5 cuts of its faces together."]}}